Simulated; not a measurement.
{"formula": "YCuSeS", "space_group": "P3m1", "property": "electric field gradients and quadrupole couplings", "method": {"name": "r²SCAN", "program": "dft", "known_error": "In our tests on 74 crystals, 83 quadrupole couplings of various elements lay typically 10% from the measured ones, and within 25% four times in five, though small ones can be far off."}, "notes": ["The gradients are for atoms at rest. Vzz is the tensor's principal value of largest size. A coupling is the size of eQVzz/h, for the isotope's tabulated quadrupole moment Q (Stone, IAEA, INDC(NDS)-0833, 2021).", "The remaining notes are on the crystal's structure and ground state.", "r²SCAN puts Cu's and Ag's filled d levels too high, so such a compound's gap is typically 0.6 to 1.1 eV too narrow, and can close."], "structure": {"cell": {"a": 4.033, "c": 6.194}, "sites": [["Y", "1a", 0, 0, 0], ["Cu", "1b", "1/3", "2/3", 0.413], ["Se", "1c", "2/3", "1/3", 0.2867], ["S", "1b", "1/3", "2/3", 0.7812]], "relaxed_in": "r²SCAN", "starting_structure": "a calculated one, made by putting other elements into a structure from the Materials Project or the Crystallography Open Database and relaxing it with the learned potential PET-OMat"}, "values": {"sites": {"Y": {"Vzz_1e21_V_per_m2": 2.5, "asymmetry": 0.0}, "Cu": {"Vzz_1e21_V_per_m2": -1.7, "asymmetry": 0.0, "Vzz_axis": "along c (towards a neighbouring S)", "isotope": "63Cu", "quadrupole_coupling_size_MHz": 9.05, "highest_NQR_line_MHz": 4.53}, "Se": {"Vzz_1e21_V_per_m2": -10.1, "asymmetry": 0.0}, "S": {"Vzz_1e21_V_per_m2": 3.49, "asymmetry": 0.0, "isotope": "33S", "quadrupole_coupling_size_MHz": 5.85, "highest_NQR_line_MHz": 2.93}}}, "ground_state": {"method": "r²SCAN", "program": "dft", "energy_above_hull_meV_per_atom": 3, "magnetic_order": "none"}, "notes_on_the_results": {"notes": ["By Löwdin's projections, Cu's d orbitals hold 9.81 electrons, and dxy + dx²−y² − (dxz + dyz)/2 − dz² is +0.02, with z along the axis of Vzz. These counts move charge from anions to cations, so they compare only between sites with like neighbours, and to about 0.03 electron. A positive imbalance makes Vzz more positive, but uneven p orbitals, which aren't counted, often outweigh it."]}, "run_times": {"this_property": ["r²SCAN single point with electric field gradients (4 atoms, 450 k-points): 8 s on 4 vCPUs (AMD EPYC).", "r²SCAN single point (4 atoms, 450 k-points): 9 s on 4 vCPUs (AMD EPYC).", "Together these used 68 vCPU-seconds."]}}